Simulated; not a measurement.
{"formula": "NiPd3Cu2", "space_group": "Cmmm", "property": "relaxed structure and formation energy", "method": {"name": "r²SCAN", "program": "dft", "known_error": "On magnetic metals in our tests, it missed measured formation enthalpies by 0.08 eV per atom and volumes by 2% on average. Its competing phases and elements may have used any of our builds. Put on one zero, their energies agreed within 0.13 meV per atom in nine of ten, but about one magnetic run in fifty ended in another state."}, "notes": ["A learned potential took the relaxation's first steps, and DFT finished it. No distortion of lower symmetry was looked for, except any that an order of spins or orbitals brings, so the crystal may be unstable against one.", "The hull is built from a list of measured and predicted phases of these elements, in the same method. Most of those were relaxed by a learned potential and then loosely by DFT, which in a few left the potential's cell as it was.", "In our tests the cohesive energies of 22 transition metals missed by 0.4 eV per atom on average, and a compound carries its elements' errors in proportion.", "The states at the Fermi level are averaged over about 0.1 eV.", "A label such as Pd1 counts that element's sites, in the structure's order.", "The formation energy is relative to ferromagnetic fcc Ni, fcc Pd (ferromagnetic in r²SCAN, unlike the real metal; the moments lower that metal by about 10 meV per Pd atom) and fcc Cu.", "Our list of phases has no other structure of this formula, so none was compared.", "r²SCAN can give a metal moments that are too large, or that the real one lacks, and can choose the wrong order."], "caution": "Some of these results are doubtful; see the notes after them.", "structure": {"cell": {"a": 4.238, "b": 12.664, "c": 5.911}, "sites": [["Ni", "4i", 0, 0.1662, 0], ["Pd", "4k", 0, 0, 0.2481], ["Pd", "8n", 0, 0.3324, 0.2481], ["Cu", "2b", 0.5, 0, 0], ["Cu", "2c", 0.5, 0, 0.5], ["Cu", "4j", 0, 0.1665, 0.5]], "relaxed_in": "r²SCAN", "before_relaxation": {"source": "a calculated one from the Alexandria database", "space_group": "Cmmm", "cell": {"a": 3.953, "b": 11.881, "c": 6.971}, "sites": [["Ni", "4i", 0, 0.167, 0], ["Pd", "4k", 0, 0, 0.248], ["Pd", "8n", 0, 0.3328, 0.2468], ["Cu", "2b", 0.5, 0, 0], ["Cu", "2c", 0.5, 0, 0.5], ["Cu", "4j", 0, 0.1666, 0.5]]}}, "values": {"formation_energy_eV_per_atom": -0.072, "energy_above_hull_meV_per_atom": 16, "cohesive_energy_eV_per_atom": 4.2, "band_gap_eV": 0.0, "states_at_fermi_level_per_eV_per_atom": 0.44, "unenhanced_sommerfeld_coefficient_mJ_per_K2_per_mol_of_atoms": 1.04, "density_g_per_cm3": 10.58, "volume_Å3_per_atom": 13.22, "magnetic_order": "ferromagnetic", "kind_of_order_is_decided_in_this_method": true, "net_moment_μB_per_formula_unit": 1.57, "dimensions_of_bonding": 3, "is_polar": false, "nearest_neighbours_Å": {"Ni–Pd": 2.56, "Pd–Cu": 2.57}, "neighbours": {"Ni": "8 Pd (2 at 2.56, 2 at 2.57 and 4 at 2.58 Å), 4 Cu (2 at 2.96 and 2 at 2.99 Å) and 2 Ni at 3.00 Å", "Pd1": "2 Ni at 2.57 Å, 6 Cu (4 at 2.58 and 2 at 2.59 Å) and 6 Pd (1 at 2.93, 1 at 2.98 and 4 at 3.00 Å)", "Pd2": "3 Ni (1 at 2.56 and 2 at 2.58 Å), 5 Cu (1 at 2.57, 1 at 2.58 and 3 at 2.59 Å) and 6 Pd at 2.93 to 3.00 Å", "Cu1": "8 Pd at 2.58 Å, 2 Cu at 2.96 Å and 4 Ni at 2.99 Å", "Cu2": "8 Pd at 2.59 Å and 6 Cu (2 at 2.96 and 4 at 2.99 Å)", "Cu3": "8 Pd (2 at 2.57, 2 at 2.58 and 4 at 2.59 Å), 2 Ni at 2.96 Å and 4 Cu at 2.99 Å"}, "lowest_mixture_of_other_formulas": [{"formula": "PdCu", "space_group": "Pm-3m", "share_of_atoms": 0.667, "formation_energy_eV_per_atom": -0.124, "structure_is_from": "the Materials Project"}, {"formula": "NiPd3", "space_group": "P4/mmm", "share_of_atoms": 0.222, "formation_energy_eV_per_atom": -0.023, "structure_is_by_analogy": true}, {"formula": "Ni", "share_of_atoms": 0.111}], "energy_above_that_mixture_meV_per_atom": 16}, "notes_on_the_results": {"notes": ["The crystal's relaxation moved far from the starting structure."]}, "run_times": {"relaxation_and_ground_state": ["The learned potential PET-OMat, first guess at the structure, which DFT may not use (12 atoms): 7 s on 4 vCPUs (Intel Xeon).", "r²SCAN single point, 5 runs (12 atoms, spin-polarised): from 61 s (72 k-points) to 4.3 min (225 k-points, light settings) on 4 vCPUs (Intel Xeon), summing to 12 min.", "r²SCAN single point, 4 runs (spin-polarised, light settings): from 45 s (24 atoms, 135 k-points) to 66 s (24 atoms, 120 k-points) on 16 vCPUs (Intel Xeon), summing to 3.4 min.", "r²SCAN relaxation, 7 runs (spin-polarised): from 36 s (12 atoms, 270 k-points, 4 steps) to 5.3 min (48 atoms, 80 k-points, 4 steps) on 16 vCPUs (Intel Xeon), summing to 12 min.", "r²SCAN single point, 3 runs (12 atoms, 192 k-points, light settings): from 23 s to 1.9 min (spin-polarised) on 4 vCPUs (Intel Xeon), summing to 3.4 min.", "r²SCAN single point, 15 runs (spin-polarised): from 18 s (24 atoms, 96 k-points, light settings) to 4.4 min (48 atoms, 160 k-points) on 16 vCPUs, summing to 17 min.", "r²SCAN single point with band energies (12 atoms, 640 k-points, bands at 244 k-points, spin-polarised): 1.9 min on 16 vCPUs (Intel Xeon).", "Together these used 10 vCPU-hours."]}}